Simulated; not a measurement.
{"formula": "Ba3NF3", "space_group": "P2_1/m", "property": "point defect", "of": {"defect": "O on N's site"}, "method": {"name": "r²SCAN supercell at one k-point, searched from several starting structures in PBEsol, relaxed in VASP, given its energies by single points in our DFT code, corrected for its size, and set against HSE06's band edges", "program": "VASP 6.6.1 for the supercells' structures, with our DFT code for their energies, our DFT code for the band edges and the permittivity, and pydefect 0.10.1 for the correction", "known_error": "Twenty donors' levels were 0.15 eV from measured ones on average, but the seven deeper than 0.1 eV were 0.4 off and the worst 1.4; formation energies were 0.5 eV off for Schottky and Frenkel pairs, nearly all in halides, and a like calculation of neutral oxygen vacancies was 0.8 eV off. All those tests but the oxygen vacancies' had VASP's energies for the supercells, and not our DFT code's. The cells weren't relaxed again in our DFT code, which would usually change the energies only slightly."}, "notes": ["Charges from +1 to −1 were calculated, in a supercell of 56 atoms whose images lie 11.1 Å apart. There, at one mean-value k-point, away from Γ, VASP relaxed ten defect structures with PBEsol, and then, with r²SCAN, the best at each charge that the defect held. A relaxation stops, often at its first step in the second functional, once it is predicted to gain under 4 meV more in the first or 8 meV in the second, and that gain is counted. One that runs out of steps may have up to 50 meV left. The size correction (after Kumagai and Oba) uses a static permittivity of 14 to 37 by axis.", "Only the nearest neighbours are listed, so longer bonds may be left out.", "The remaining notes are on the crystal's structure and ground state.", "The gap in r²SCAN is typically 20 to 30% too narrow, by our tests."], "caution": "Some of these results are doubtful; see the notes after them.", "structure": {"cell": {"a": 7.602, "b": 4.052, "c": 10.602, "beta": 102.14}, "sites": [["Ba", "2e", 0.0831, 0.25, 0.3677], ["Ba", "2e", 0.2247, 0.25, 0.9244], ["Ba", "2e", 0.5933, 0.25, 0.3453], ["N", "2e", 0.1675, 0.25, 0.657], ["F", "2e", 0.0103, 0.25, 0.108], ["F", "2e", 0.5544, 0.25, 0.0977], ["F", "2e", 0.6478, 0.25, 0.6053]], "relaxed_in": "r²SCAN", "starting_structure": "a calculated one from the Alexandria database"}, "values": {"host_band_gap_eV": 2.27, "stable_charges": [1, 0], "further_charges_may_be_stable": true, "transition_levels": [{"charges": "+1/0", "above_valence_band_eV": 2.26, "below_conduction_band_eV": 0.01, "kind": "shallow donor"}], "formation_energy_with_fermi_level_at_valence_band_top_eV": {"+1": -1.26, "0": 1.0}, "formation_energy_with_fermi_level_in_mid_gap_eV": -0.13, "growth_for_these_energies": {"chemical_potentials_from_elements_at_0_K_eV": {"O": -5.01, "N": -0.82}, "in_equilibrium_with": ["the phases into which the crystal would decompose, in its place", "solid BaF₂ from the Materials Project", "solid Ba₂NF from the Materials Project", "solid Ba₁₂N₇ from our own calculations", "solid BaO from the Materials Project"]}}, "ground_state": {"method": "r²SCAN", "program": "our DFT code", "energy_above_hull_meV_per_atom": 41, "magnetic_order": "none"}, "notes_on_the_results": {"notes": ["Aligned by the mean electrostatic potential, HSE06's valence-band top lies 0.49 eV below r²SCAN's, and its conduction-band bottom 0.25 eV above r²SCAN's, whose gap is 1.53 eV with the supercell's settings. Unless it is said below, a deep level stays put while those edges move, so its depth changes by that edge's shift.", "The formation energies and levels are from single points in our DFT code with r²SCAN, at the same k-point, on the structures that VASP relaxed: the perfect cell's and the defect's at a charge of +1. The elements' energies are our DFT code's too, as the chemical potentials are. The structures, the spins, the orbitals that decide which states count and the band masses are VASP's. So are r²SCAN's own gap and band edges above.", "The level (+1/0) is shallow: no deeper state of its electron was found by a search that began in PBEsol, and a hydrogen-like model with a calculated band mass of 0.67 free-electron masses binds it by roughly 0.014 eV.", "At a charge of +1, it has 6 Ba at 2.76 to 3.02 Å, where N had 6 Ba at 2.73 to 3.00 Å.", "By these energies the crystal can't form from F₂ and N₂ at 1000 K and 1 bar (−1.09 eV for F and −1.03 eV for N), so, of the growths that its competing phases allow, the one that needs the least of those gases is taken, whether or not it is the best. These energies put the crystal 41 meV per atom above its competing phases of other formulas, so it is taken as level with them, which narrows the chemical potentials' range or fixes them.", "At a charge of −1 the extra electrons spread widely from each of the search's usual starting structures that settled in PBEsol, whose conduction band lies too low. So four distorted starting structures were relaxed again at a k-point where that band lies 0.37 eV higher. None gave a settled structure with those electrons localised in the gap. A DX centre isn't ruled out.", "With the Fermi level less than 1.26 eV above the valence-band top its energy is below zero, so it would form until it had pushed the Fermi level back."]}, "run_times": {"this_property": ["Our DFT code, r²SCAN single point (14 atoms, 30 k-points): 10 s on 4 vCPUs (Intel Xeon).", "Our DFT code, HSE06 single point with band energies (14 atoms, 30 k-points, bands at 5 k-points): 84 s on 16 vCPUs (AMD EPYC).", "Our DFT code, r²SCAN single point with band energies (14 atoms, 70 k-points, bands at 4 k-points): 17 s on 4 vCPUs (Intel Xeon).", "Our DFT code, r²SCAN DFPT Γ-point phonons, permittivity and Born charges with their ground state (14 atoms, 48 k-points, further k-points of its own for the field's response): 52 s on 16 vCPUs (AMD EPYC).", "pydefect, finite-size charge corrections, 9 runs: 2 to 3 s each on 4 vCPUs (AMD EPYC), summing to 26 s.", "Our DFT code, r²SCAN single point, 2 runs (56 atoms, 1 k-point): 21 s (charged cell) and 38 s on 4 vCPUs (Intel Xeon).", "Its runs, timed or not, include those on the perfect crystal, and any on an element, but not those behind its hull of competing phases."]}}